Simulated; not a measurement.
{"formula": "LiCo5Se8", "space_group": "F-43m", "property": "magnetic ground state among collinear orders", "method": {"name": "r²SCAN", "program": "dft", "known_error": "On metals of V to Ni other than oxides and halides in our tests, it told rightly whether a magnet has a net moment or is an antiferromagnet in 82 of 96, made strong magnets' net moments 14% too large on average, and gave moments to 13 of 22 that have no magnetic order. Its competing phases and elements may have used any of our builds. Put on one zero, their energies agreed within 0.13 meV per atom in nine of ten, but about one magnetic run in fifty ended in another state."}, "notes": ["The moments are spins alone, and a site's is that within a sphere whose radius is about 0.4 of its atom's shortest bond.", "A label such as Co1 counts that element's sites, in the structure's order.", "The polarisation is averaged over about 0.1 eV.", "In our tests r²SCAN made most magnetic metals' net moments too large, a few by over half. A weak moment can be several times too large, and even a large one may not be real.", "Without a U, r²SCAN can turn an insulating sulfide or selenide with moments into a metal, as r²SCAN did GaV₄S₈ in our tests, though most such metals had no gap in HSE06 either."], "caution": "Some of these results are doubtful; see the notes after them.", "structure": {"cell": {"a": 10.033}, "sites": [["Li", "4a", 0, 0, 0], ["Co", "4c", 0.25, 0.25, 0.25], ["Co", "16e", 0.6269, 0.6269, 0.6269], ["Se", "16e", 0.3862, 0.3862, 0.3862], ["Se", "16e", 0.8603, 0.8603, 0.8603]], "relaxed_in": "r²SCAN", "starting_structure": "a calculated one, made by putting other elements into a structure from the Materials Project or the Crystallography Open Database and relaxing it with the learned potential PET-OMat"}, "values": {"magnetic_order": "ferromagnetic", "kind_of_order_is_decided_in_this_method": true, "net_moment_μB_per_formula_unit": 2.02, "magnetisation_T": 0.093, "site_moments_μB": {"Co1": 2.01, "Co2": 0.05, "Se1": -0.03}, "spin_polarisation_at_fermi_level_percent": 75, "whole_band_gap_of_the_insulating_spin_eV": 0.57, "list_of_orders": [{"order": "parallel spins", "energy_meV_per_magnetic_atom": 0}, {"order": "spins opposed in 1/4 of the Co1–Co1 pairs at 7.09 Å", "energy_meV_per_magnetic_atom": 29}, {"order": "spins opposed in 2/3 of the Co1–Co1 pairs at 7.09 Å", "energy_meV_per_magnetic_atom": 46}, {"order": "spins opposed in half of the Co1–Co1 pairs at 7.09 Å", "energy_meV_per_magnetic_atom": 55}]}, "ground_state": {"method": "r²SCAN", "program": "dft", "energy_above_hull_meV_per_atom": 18}, "notes_on_the_results": {"notes": ["By their coarse meshes of k-points, the list's energies can be several meV off.", "This is the lowest state found from 24 collinear starts. The list's distances and energies, per magnetic atom, are from rougher runs with fewer k-points, on the structure relaxed from parallel spins. With the full k-points, and relaxed only where that promised a gain, the best other state of short period (spins opposed in 2/3 of the pairs at 7.09 Å) lies 49 meV per magnetic atom higher. An order that turns over less often, as with two layers up and two down, or unevenly, as with one spin in four, lies closer to parallel spins, at +30 meV per magnetic atom with the full k-points, but isn't counted as the best other state. The list leaves out the state without moments, which lies at +810. The atoms that count as magnetic here are 1/5 of the Co.", "The Co ions lie on a symmetry axis and, by a rough count from the net moment, may have their d level partly filled. Uniform strains that split it led to no clearly lower state, but no run started from a Jahn–Teller distortion that alternates from ion to ion. So r²SCAN could have missed a gap that needs such a distortion, or an order of the orbitals or charges.", "It is a half-metal, with its gap in the minority spin. The polarisation's average reaches an edge of that gap, so the polarisation isn't a half-metal's 100% in the other spin, and the crystal may only be near one."]}}